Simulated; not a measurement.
{"material": "amorphous As₂₈Se₇₂", "nominal_atomic_percent": {"As": 28.0, "Se": 72.0}, "how_its_cells_were_made": "A learned potential (a NEP) cooled 6 melts of about 100 atoms (starting temperature 1200 K) at 0.7 K/ps, under 0.3 GPa, and another, PET-MAD, annealed them. VASP, in r²SCAN+rVV10 without spin, then relaxed each glass's atoms and volume at 0 K. The melts were cooled under a load, which was chosen to bring six trial glasses near their measured densities. So fast a quench leaves more disorder than a real glass has, and the composition may really crystallise or unmix.", "cell": "Number 5 of 6. One cell's values scatter about the glass's.", "atoms_in_the_cell": {"As": 28, "Se": 72}, "structure": {"method": "A learned potential's quench, last relaxed in r²SCAN+rVV10 by our DFT code.", "cubic_cell_side_angstrom": 14.311, "positions_angstrom": {"As": [[9.82, 10.76, 0.56], [8.43, 3.02, 3.45], [7.14, 14.23, 2.19], [1.41, 0.42, 0.92], [7.7, 2.68, 6.8], [3.07, 7.06, 0.92], [7.85, 10.13, 5.74], [10.23, 5.26, 7.11], [12.11, 7.4, 9.85], [13.75, 7.64, 6.73], [13.02, 0.58, 7.17], [4.78, 3.42, 11.33], [2.95, 11.89, 10.77], [13.81, 4.02, 6.28], [5.68, 10.74, 8.59], [1.7, 3.92, 13.18], [7.62, 0.88, 11.28], [3.19, 13.57, 7.52], [10.57, 1.76, 9.28], [0.64, 11.44, 6.03], [4.72, 2.61, 4.24], [10.11, 2.23, 13.4], [3.23, 10.93, 1.6], [11.85, 10.26, 3.75], [11.75, 2.13, 2.39], [5.79, 5.51, 2.59], [7.03, 6.73, 7.25], [9.06, 8.85, 10.94]], "Se": [[5.97, 10.37, 11.02], [12.27, 0.03, 9.39], [1.9, 9.65, 10.51], [9.44, 14.07, 1.37], [6.11, 8.44, 5.8], [12.03, 5.21, 8.73], [13.65, 1.58, 3.8], [12.74, 12.98, 0.51], [5.38, 2.55, 7.68], [2.72, 3.53, 9.99], [3.87, 6.91, 11.78], [11.06, 2.0, 6.89], [10.67, 3.91, 3.63], [11.24, 4.97, 0.0], [7.4, 13.71, 4.56], [0.91, 10.71, 2.21], [2.73, 8.76, 8.59], [3.0, 11.43, 6.42], [3.92, 3.0, 13.51], [1.63, 13.36, 9.38], [12.23, 10.7, 0.27], [8.01, 10.87, 8.04], [4.34, 9.56, 3.22], [11.16, 11.51, 5.81], [4.12, 3.88, 6.19], [2.97, 7.68, 3.24], [2.66, 0.02, 13.23], [9.28, 7.49, 7.56], [11.85, 3.61, 12.49], [10.59, 7.21, 11.68], [4.1, 6.74, 9.57], [13.35, 7.75, 0.41], [7.83, 8.72, 13.02], [7.45, 4.11, 1.52], [12.73, 13.95, 12.71], [10.92, 8.09, 4.21], [6.41, 7.46, 9.46], [6.44, 12.08, 1.33], [7.54, 4.48, 5.14], [6.2, 11.7, 4.8], [5.27, 1.11, 10.8], [13.22, 5.53, 1.13], [2.95, 9.25, 14.2], [8.27, 3.07, 12.01], [10.68, 0.18, 3.3], [10.45, 0.1, 12.24], [13.94, 6.35, 11.1], [13.26, 10.93, 8.75], [12.77, 6.71, 4.71], [0.4, 3.65, 4.07], [11.54, 9.91, 7.46], [3.76, 4.12, 2.64], [12.55, 10.36, 10.96], [3.53, 0.22, 2.07], [0.4, 7.8, 12.77], [9.7, 10.96, 2.99], [10.35, 11.01, 11.25], [0.51, 2.2, 7.53], [0.53, 9.2, 5.18], [1.06, 2.55, 11.31], [5.42, 6.7, 0.54], [8.46, 0.54, 9.0], [7.14, 12.27, 11.84], [5.4, 13.12, 8.37], [1.63, 12.17, 12.78], [5.72, 13.03, 13.56], [1.11, 5.82, 6.63], [8.61, 4.12, 8.51], [0.69, 2.72, 0.68], [3.04, 0.87, 4.28], [0.51, 12.43, 3.76], [9.42, 8.39, 0.41]]}}, "density": {"method": "The volume that VASP's r²SCAN+rVV10 gave after the learned potential's quench.", "known_error": "It was about 4% under the measured density in 32 chalcogenide glasses and films.", "g_per_cm3": 4.41}, "thermal_conductivity": {"method": "Calculated by the harmonic theory of Allen and Feldman, in r²SCAN+rVV10 without spin, by our plane-wave PAW DFT code. That relaxed the cell's atoms again at its volume, to 0.003 eV/Å, and found its force constants by perturbation theory, at 300 eV and Γ. They were interpolated to 4×4×4 wavevectors, with the long-ranged forces of the Born charges. A mode's diffusivity sums its couplings to the others by the heat flux, and we gave that sum's delta function a Gaussian's standard deviation of 0.36 meV, which is four spacings of the lower half of the modes. The modes have Bose–Einstein statistics, and the structure is frozen at every temperature. Anharmonicity, the long free paths of sound waves, any electrons' heat and a film's interfaces are left out.", "known_error": "It usually reads low, and it failed its check on changes. For about 35 chalcogenide glasses and films at room temperature, it gave a median of about 0.75 of the measured value, and 0.6 to 1.15 for eight in ten. Most bulk selenides read about 0.7, as did Ge₂Sb₂Te₅, the best-measured film, while one laboratory's films and two Te-rich glasses mostly read high. It followed the changes among bulk Ge–Ga–Se glasses, but among like tellurides it did worse than assuming none. Other temperatures are unchecked, and many such glasses soften or crystallise below 600 K.", "at_300_k_w_per_m_k": 0.139, "along_x_y_and_z_at_300_k_w_per_m_k": [0.126, 0.136, 0.156], "by_temperature_w_per_m_k": {"100 K": 0.126, "150 K": 0.133, "200 K": 0.137, "250 K": 0.138, "300 K": 0.139, "400 K": 0.14, "500 K": 0.141, "600 K": 0.141}}, "dielectric_response": {"method": "Perturbation theory in r²SCAN+rVV10 by our DFT code, on one shifted k-point, with the ions' part from the harmonic modes at Γ. One soft mode can dominate that part in a cell.", "known_error": "These weren't checked against measurements, and defect levels in a quenched cell's gap can inflate them. In 99 chalcogenide cells the electronic constant was a median 6% above that of a method in VASP, and the static one 9%.", "electronic_dielectric_constant": 8.0, "static_dielectric_constant": 10.3, "mean_born_charges_e": {"As": 1.7, "Se": -0.66}}, "run_times": ["r²SCAN+rVV10 relaxation, perturbation theory with a field and Allen–Feldman sums in our DFT code (100 atoms): 1,219 s on 16 vCPUs (AMD EPYC)."]}